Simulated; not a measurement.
{"formula": "TmNiGa", "space_group": "Pnma", "property": "surface energy and work function", "of": {"face": "(0 0 1)", "termination": "Tm, with Ni at 0.74 Å beneath it as cut"}, "method": {"name": "r²SCAN on a slab", "program": "our DFT code", "known_error": "In our r²SCAN tests, work functions were 0.2 eV too low on average and up to 0.7 (37 faces of 16 crystals), and five elements' mean surface energies within 21% of measurement; compounds' are untested."}, "notes": ["The slab has no spin, so any moment that Ni would take up at the face is left out.", "The surface stress is rough: in our test on one face of a metal, it went from 0.8 to 1.9 N/m with the mesh and the thickness.", "The cut breaks 21.1 Tm–Ga (2.95 to 2.97 Å), 21.1 Tm–Ni (2.90 to 3.24 Å), 7.0 Ni–Ga (2.48 Å) and 7.0 Tm–Tm (3.45 Å) bonds per nm², for the two new faces together.", "The slab is bare and stoichiometric. A learned potential (PET-OMat) chose its cut and starting positions, from which r²SCAN relaxed it. A reconstruction may have been missed, and no other thickness was tried.", "The remaining notes are on the crystal's structure and ground state.", "Tm is calculated as trivalent, with its 4f electrons held in the core, so their moment and levels are left out. Its PAW file is pslibrary's, regenerated with an added f projector that was set by agreement with VASP."], "caution": "The crystal's structure or ground state is in some doubt; see the notes after the results.", "structure": {"cell": {"a": 6.721, "b": 4.226, "c": 7.197}, "sites": [["Tm", "4c", 0.0169, 0.25, 0.1968], ["Ni", "4c", 0.2901, 0.25, 0.9059], ["Ga", "4c", 0.178, 0.25, 0.5783]], "relaxed_in": "r²SCAN", "starting_structure": "a calculated one from the Materials Project", "slab": {"atoms": 24, "thickness_A": 14.4, "surface_cell": {"a": 4.23, "b": 6.72, "gamma": 90.0}}}, "values": {"surface_energy_J_per_m2": 1.75, "work_function_eV": 3.2, "tensile_surface_stress_averaged_over_directions_N_per_m": 1.9, "outer_atoms_move_out_from_slab_middle_A": {"Tm": -0.18}}, "ground_state": {"method": "r²SCAN", "program": "our DFT code", "energy_above_hull_meV_per_atom": 0, "magnetic_order_without_4f_moments": "none"}, "notes_on_the_results": {"notes": ["The remaining notes are on the crystal's structure and ground state.", "Learned potentials relaxed some other structures of this formula and put them higher, and DFT didn't calculate them, so one may still be lower."]}, "run_times": {"this_property": ["The learned potential PET-OMat, first guess at the structure, which DFT may not use (12 atoms): 9 s on 4 vCPUs (Intel Xeon).", "The learned potential PET-OMat, screening and relaxations of candidate slabs, 3 runs (at most 112 atoms): from 59 s (1 face) to 3.5 min (13 faces) on 16 vCPUs, summing to 5.4 min.", "Our DFT code, r²SCAN relaxation in a fixed cell (36 atoms, 36 k-points, cell with vacuum, 7 steps): 6 s on one H100 GPU.", "Our DFT code, r²SCAN single point (36 atoms, 78 k-points, cell with vacuum): 55 s on 16 vCPUs (AMD EPYC).", "Our DFT code, r²SCAN single point, 2 runs (12 atoms): 57 s (1,040 k-points) and 2.0 min (1,092 k-points) on 4 vCPUs (Intel Xeon 6975P-C).", "Our DFT code, r²SCAN relaxation in a fixed cell, 2 runs (24 atoms, 54 k-points, cell with vacuum, 5 steps): 58 s to 2.2 min each on 16 vCPUs (Intel Xeon).", "Our DFT code, r²SCAN single point, 3 runs: from 52 s (12 atoms, 1,170 k-points) to 93 s (24 atoms, 117 k-points, cell with vacuum) on 16 vCPUs (Intel Xeon), summing to 3.6 min.", "Together these used 3.7 vCPU-hours and 6 s of an H100.", "These runs were for 3 cuts of its faces together."]}}